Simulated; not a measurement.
{"formula": "MoRu", "space_group": "Cmmm", "property": "Mössbauer parameters", "of": {"nucleus": "99Ru"}, "method": {"name": "r²SCAN", "program": "dft", "known_error": "In our tests its isomer shifts missed 11 measured ones by 0.06 mm/s on average, of a range of 1.9."}, "notes": ["The parameters are for atoms at rest. Velocities are for the γ ray of 89.4 keV. The coupling is eQVzz, for the excited level's tabulated quadrupole moment Q of +231 mb (Stone, IAEA, INDC(NDS)-0833, 2021).", "The isomer shift is against Ru metal, from the density at the nucleus by a straight line that is fitted to the measured shifts of 11 sites. Four of those are complex ions, which we calculated in salts of our own choice. We haven't compared this nucleus's calculated couplings with measured ones."], "values": {"sites": {"Ru": {"isomer_shift_mm_per_s": 0.04, "quadrupole_coupling_mm_per_s": 0.24, "Vzz_1e21_V_per_m2": 3.1, "asymmetry": 0.49, "Vzz_axis": "along a"}}}, "structure": {"cell": {"a": 6.055, "b": 6.733, "c": 2.869}, "sites": [["Mo", "4g", 0.2062, 0, 0], ["Ru", "4j", 0, 0.2855, 0.5]], "relaxed_in": "r²SCAN", "starting_structure": "a calculated one from the Alexandria database"}, "ground_state": {"method": "r²SCAN", "program": "dft", "energy_above_hull_meV_per_atom": 47, "magnetic_order": "none"}, "notes_on_the_results": {"notes": ["By Löwdin's projections, Ru's d orbitals hold 7.27 electrons, and dxy + dx²−y² − (dxz + dyz)/2 − dz² is −0.01, with z along the axis of Vzz. These counts move charge from anions to cations, so they compare only between sites with like neighbours, and to about 0.03 electron. A positive imbalance makes Vzz more positive, but uneven p orbitals, which aren't counted, often outweigh it."]}, "run_times": {"this_property": ["r²SCAN single point with electric field gradients, 2 runs (4 atoms): 14 s (6,804 k-points) and 19 s (17,328 k-points) on 16 vCPUs (AMD EPYC).", "r²SCAN single point (4 atoms, 3,630 k-points): 30 s on 4 vCPUs (AMD EPYC).", "Together these used 11 vCPU-minutes."]}}